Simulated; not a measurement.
{"step": "RuO(acac)* → RuO* + acac*", "abbreviations": {"acac": "acetylacetonate, C5H7O2"}, "face": "Ru(10-11)", "about": "Part of a network of reactions for the thermal atomic layer deposition of Ru on itself. The slab was cut from the crystal at rev-vdW-DF2's lattice (a = 2.711, c = 4.276 Å), and is 6.5 Å thick, with its lowest 50% of atoms held. In rev-vdW-DF2 its surface energy is 10% above that of the lowest face that was tried, (0001). In rev-vdW-DF2's tests of this slab with Cl, CO and an adatom, a finer k-mesh than the energies' moved an energy of adsorption by up to 0.02 eV (1.0%), a wider cell (where the site was the same) by 0.008 eV (0.4%), and more held layers by 0.09 eV (4.8%), where the percentages are of those energies' mean size.", "method": "Plane-wave PAW DFT in our DFT code. rev-vdW-DF2 made the structures and vibrations, from starts that learned potentials proposed, and r²SCAN+rVV10, optB88-vdW and RPBE are single points on those structures. optB88-vdW is close kin to rev-vdW-DF2, so their agreement shows little, and RPBE has no dispersion, so it binds large fragments too weakly. A star marks what is adsorbed. Each fragment is alone in its cell on a clean face, where a film that grows is crowded and rough. Energies are electronic, with no zero-point energy unless they say so. The slab is Ru56, with its lowest 28 atoms held, in a cell of 0.93 nm² by 25 Å, with a dipole correction. Its k-mesh is 2×2 shifted for structures and 3×3 for energies, which are extrapolated from a Gaussian smearing of 0.2 eV. Each energy had a search for lower electronic states. rev-vdW-DF2's also tested for a magnet, and the other methods have spin only where it found one. Wavenumbers are with the slab held still, so by the reduced mass the stretch of a bond to one of its atoms is too low, by up to about half where that atom is much the lighter. Reactants and products are each at their lowest found, and apart, from runs that aren't among those timed here. Atoms count as bonded within 1.22 times the sum of their covalent radii plus 0.1 Å, and hollows of different stacking aren't told apart.", "search": "The learned potential PET-MAD began 32 scans, and refined the lowest, which it also tried at 24 other places. Another learned potential climbed from 32 copies of the lowest tops. DFT tried 3 of the lowest paths, and a lower one may exist. Moves between sites and conformers are taken to be faster than the step. One calculator jumped between all these structures, which is the likely cause of any warning on its trajectory's energy.", "known_errors": ["Against 15 barriers of small molecules on Ru, Rh, Ir and NiAl, derived from measurements (three are those of functionals that match molecular beams, one of them RPBE), the mean absolute error was 0.41 eV (46% of the mean size) in rev-vdW-DF2, 0.50 (55%) in r²SCAN+rVV10, 0.35 (39%) in optB88-vdW and 0.16 (18%) in RPBE. On average rev-vdW-DF2 put the 7 from the gas 0.56 eV (77%) too low, the 5 splittings on the surface 0.29 eV (31%) too low and the 3 recombinations 0.28 eV (22%) too high. In rev-vdW-DF2, 29 differences between them of over 0.2 eV (0.87 on average) were 58% off, and 86% had the right sign. So rev-vdW-DF2 missed our pass mark (0.2 eV and 25%, with differences under 50% off and 85% right in sign). RPBE met it. Trends between faces are barely tested. No measured case had a halogen, a precursor or a large ligand, or was on Mo or a silicide.", "In all 26 whole reactions that were checked against tabulated enthalpies (of metal halides, carbonyls and RuO₄), all four methods put the way from the gaseous precursor to the film too far uphill, by a mean 1.6 to 1.9 eV a molecule (47% to 57% of the mean size). Their spread doesn't show this error, and how it's shared among the steps is unknown.", "A random 162 steps were searched again on PET-MAD alone, about three times as hard and from another seed. In rev-vdW-DF2 its top was over 0.1 eV lower (about 14% of a typical barrier) in 24, and that much higher in 11. Only 10 of the lower ones were converged saddles that lead to the products, and those were at most 0.5 eV lower.", "As a test of the program alone, VASP made r²SCAN+rVV10 single points on the same structures for 1099 steps of smaller fragments without spin. Its barriers differed from our DFT code's by a mean 0.004 eV (0.6% of their mean size), and by at most 0.03."], "outcome": "The top is a saddle that was converged on DFT's forces, with a negative curvature along its mode. DFT relaxations from its two sides gave the structures before and after it. Those could stop at 0.05 eV/Å, so either may be a shelf and no true minimum. It's the highest point of a path of several stages, not all of which DFT followed.", "top_above_the_reactants_eV": {"r²SCAN+rVV10": 1.17, "optB88-vdW": 0.94, "RPBE": 0.52}, "reaction_energy_eV": {"rev-vdW-DF2": -0.2, "r²SCAN+rVV10": -0.24, "optB88-vdW": -0.12, "RPBE": -0.14, "range": "0.12 eV, 69% of their mean size (0.12 eV without RPBE)", "signs": "agree"}, "rates": {"about": "By transition-state theory, at kT/h over the highest in free energy of the top and the two sides, with no tunnelling, diffusion or count of equivalent paths. Where two fragments meet, a constant is per site, and is to be multiplied by both coverages. The adsorbate's atoms vibrate harmonically on a rigid slab, with imaginary modes and those under 50 cm⁻¹ raised to that, which understates the entropy of what is loosely bound.", "°C": [200, 300, 400], "forward": {"rev-vdW-DF2_zero_point_change_to_the_top_eV": 0.02, "rev-vdW-DF2_prefactor_over_the_top_at_300_°C_per_s": "8.6e+13", "log10_rate_constant_per_s": {"rev-vdW-DF2": [2.1, 4.2, 5.7], "r²SCAN+rVV10": [1.2, 3.5, 5.1], "optB88-vdW": [3.6, 5.5, 6.8], "RPBE": [8.1, 9.1, 9.9], "range": [6.9, 5.6, 4.8], "range_without_RPBE": [2.4, 2.0, 1.7]}}, "backward": {"rev-vdW-DF2_zero_point_change_to_the_top_eV": 0.06, "rev-vdW-DF2_prefactor_over_the_top_at_300_°C_per_s": "4.2e+14", "log10_rate_constant_per_s": {"rev-vdW-DF2": [0.2, 2.8, 4.6], "r²SCAN+rVV10": [-1.1, 1.7, 3.7], "optB88-vdW": [2.7, 4.8, 6.3], "RPBE": [6.9, 8.3, 9.3], "range": [8.0, 6.6, 5.6], "range_without_RPBE": [3.8, 3.1, 2.6]}}}, "in_rev-vdW-DF2": {"apart": {"RuO(acac)*": "Ru to 4 Ru; C to 1 Ru (×3); O to 1 Ru; O to 2 Ru (×2)", "RuO*": "Ru to 4 Ru; O to 2 Ru", "acac*": "C to 1 Ru (×3); H to 1 Ru; C to 2 Ru; O to 2 Ru (×2)"}, "along_the_path": {"before": {"eV_against_the_top_on_the_structures_mesh": -0.61, "parting_Ru1–C8_Å": 2.21, "bonded": "Ru to 4 Ru; C to 1 Ru; O to 2 Ru (×3)"}, "top": {"eV_against_the_top_on_the_structures_mesh": 0.0, "parting_Ru1–C8_Å": 4.41, "bonded": "Ru to 4 Ru; O to 1 Ru; O to 2 Ru (×2)"}, "after": {"eV_against_the_top_on_the_structures_mesh": -0.18, "parting_Ru1–C8_Å": 5.48, "bonded": "Ru to 4 Ru; O to 2 Ru (×2); O to 3 Ru"}}, "at_the_top": {"bonds_to_the_slab_Å": {"Ru1–Ru(s)": [2.42, 2.42, 2.59, 2.59], "O7–Ru(s)": [2.1], "O15–Ru(s)": [2.13, 2.14], "O16–Ru(s)": [2.05, 2.05]}, "own_bonds_Å": {"C2–C6": 1.5, "C6–O7": 1.29, "C6–C8": 1.41, "C8–C10": 1.39, "C10–C11": 1.49, "C10–O15": 1.31, "Ru1–O16": 1.98}, "bader_charge_e": -1.29, "bader_charges_e": {"Ru1": 0.2, "C2": 0.02, "C6": 0.74, "O7": -1.11, "C8": -0.03, "C10": 0.64, "C11": 0.02, "O15": -1.11, "O16": -0.87}, "work_function_eV": {"clean": 5.2, "with_it": 3.74}, "d_band_centre_of_the_bonded_atoms_when_clean_eV": -1.38, "largest_move_of_a_slab_atom_Å": 0.16, "wavenumbers_cm-1": "30i 29 46 88 120 127 129 145 148 180 193 201 203 253 313 345 404 427 504 531 545 622 648 785 917 932 997 1005 1010 1011 1167 1245 1316 1345 1346 1395 1404 1414 1420 1452 1520 2917 2942 2968 2994 3047 3047 3106", "structure_Å": "Ru1 0.00 0.00 1.46; C2 4.61 -1.24 3.98; H3 5.67 -1.51 3.81; H4 4.52 -0.18 3.72; H5 4.35 -1.39 5.03; C6 3.75 -2.05 3.05; O7 4.06 -1.93 1.80; C8 2.67 -2.81 3.55; H9 2.49 -2.76 4.62; C10 1.82 -3.63 2.82; C11 0.65 -4.35 3.41; H12 0.71 -5.42 3.16; H13 0.60 -4.21 4.50; H14 -0.28 -3.97 2.95; O15 1.99 -3.83 1.53; O16 -1.97 -0.02 1.66; Ru(s) 0.87 1.45 -0.27; Ru(s) 0.87 -1.41 -0.30; Ru(s) -1.77 1.36 0.16; Ru(s) -1.75 -1.37 0.14; Ru(s) 3.15 -2.76 0.11; Ru(s) 0.90 -4.07 -0.29"}}, "run_times": ["a search for a fragment's poses with the learned potential PET-MAD (72 atoms): 573 s on 16 vCPUs (Intel Xeon).", "a search for a step's saddles with the learned potential PET-MAD (72 atoms): 2,999 s on 16 vCPUs (Intel Xeon).", "rev-vdW-DF2 search for a saddle and its ends in our DFT code, with the learned potential PET-MAD choosing the steps, 2 runs (72 atoms): 1,255 to 2,378 s each on 16 vCPUs (AMD EPYC, Intel Xeon).", "rev-vdW-DF2 relaxation of a slab in our DFT code (56 atoms): 27 s on 16 vCPUs (AMD EPYC).", "rev-vdW-DF2 single point on a slab in our DFT code, with a search for lower electronic states, 3 runs (56 to 72 atoms): 19 to 386 s each on 16 vCPUs (AMD EPYC).", "r²SCAN+rVV10 single point on a slab in our DFT code, with a search for lower electronic states, 2 runs (56 to 72 atoms): 107 to 204 s each on 16 vCPUs (AMD EPYC, Intel Xeon).", "optB88-vdW single point on a slab in our DFT code, with a search for lower electronic states, 2 runs (56 to 72 atoms): 47 to 68 s each on 16 vCPUs (AMD EPYC, Intel Xeon).", "RPBE single point on a slab in our DFT code, with a search for lower electronic states, 2 runs (56 to 72 atoms): 29 to 43 s each on 16 vCPUs (AMD EPYC).", "searches for saddles and their ends with a learned potential, and not DFT (72 atoms): 30 s on one shared H100.", "rev-vdW-DF2 force constants of an adsorbate by finite differences in our DFT code, 3 runs (72 atoms): 350 to 512 s each on 16 vCPUs (AMD EPYC)."]}